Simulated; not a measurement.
{"property": "adsorption energy", "adsorbate": "SH", "adsorbate_name": "sulfanyl radical", "adsorbate_formula": "HS", "surface": "bare Cu(111)", "series": ["Adsorption of SH on the metals, nitrides and oxides that meet in selective deposition, changing the surface"], "definition": "The energy of the slab with one adsorbate, less those of the relaxed clean slab and the free adsorbate, so that a negative one means binding. It has no zero-point, thermal or spin–orbit term.", "method": "Plane-wave PAW DFT, with a dipole correction and Gaussian smearing of 0.2 eV, extrapolated to none. r²SCAN+rVV10 relaxed the slabs at a cutoff of 570 eV with a shifted 2×2 mesh, and their energies are single points with a shifted 4×4 mesh. rev-vdW-DF2, vdW-DF2 and RPBE each relaxed the lowest structure and its references again, with no search of its own (so a looser form may be lower in it) and with the slab scaled to its own lattice, at 510 eV (570 for vdW-DF2). The free adsorbate is in a box, at Γ with 0.01 eV of smearing. The DFT code's cutoffs are the middle of a smooth edge, and its single points have its search for lower electronic states. The slab's runs have no spin, and that with the adsorbate was tested for a magnetic state.", "slab": "The slab was cut from the bulk crystal, with 4 atomic layers. The lowest 2 are held at the bulk's places. Its cell has 64 Cu, and one adsorbate on one side, which is 1.14 per nm².", "search": "The learned potential PET-MAD with D3 and another learned potential proposed poses from 208 starts and 24 further moves. DFT took a few steps in 7 trials, and went on to relax 2. The search was for the whole molecule, and didn't look for its reactions, whose products may lie much lower. Starts were put in contact, so a barrier may lie between the gas and a structure here.", "known_errors": "Against 21 measured energies of atoms, CH₃, CO and NO on late transition metals, most at a higher coverage than ours, r²SCAN+rVV10 failed our check. It missed them by 0.55 eV on average (23% of their mean), always binding too strongly, and changes between like cases by 0.14 eV (38%). The other methods' errors in the energies were 20% in rev-vdW-DF2, 8% in vdW-DF2 and 8% in RPBE. For CO and NO alone r²SCAN+rVV10's error was 51%, and it put CO on another site on 4 of 5 metals where it is measured on top. None of those adsorbates had S. Against the RPA on its own structures, on Cu, Ru, Mo and TiN, r²SCAN+rVV10 bound molecules more strongly by 0.42 eV on average (44%, in 38 cases), and atoms and radicals by 0.45 eV (12%, in 17). rev-vdW-DF2 did so by 21% and 13%. In 70 random cases, two searches that were at least as thorough as this one differed by over 0.05 eV in five (by up to 1.2 eV, or about 50%), and in a sixth only one of them found a minimum with the molecule whole. So a lower structure is missed in a few per cent or more. In 25 cases, 1.3 to 2 times the area moved the energy by 0.02 eV on average (1%), and 0.19 at most. On ten metallic faces two more held layers moved CO's and O's energies by 0.06 eV on average (2%), and by 0.13 at most.", "adsorption_energy_eV": {"r²SCAN+rVV10": -2.91, "rev-vdW-DF2": -2.74, "vdW-DF2": -2.15, "RPBE": -2.23}, "agreement": "The 4 functionals agree on the sign. They span 0.76 eV, or 26% of r²SCAN+rVV10's value.", "in_r²SCAN+rVV10": {"geometry": {"about": "A bond here is a distance within 0.4 Å of the sum of two covalent radii, or 0.3 Å with H.", "binding": "Its S is bonded to 3 Cu of the surface, in a hollow with an atom of the next layer beneath it.", "bonds_to_the_surface": {"adsorbate S to surface Cu": {"ang": [2.27, 2.27, 2.65], "bond_index_ICOBI": [0.27, 0.27, 0.11]}}, "height_of_its_lowest_S_over_the_outermost_Cu_ang": 1.9, "its_most_changed_bonds_free_and_adsorbed_ang": {"S–H": [[1.344, 1.365]]}, "largest_move_in_the_slab_but_for_H_ang": {"Cu": 0.09}, "shortest_distance_to_its_periodic_images_ang": 8.94}, "parts_of_the_energy_eV": {"straining_the_slab": 0.06, "straining_the_adsorbate": 0.0, "joining_the_two_in_those_shapes": -2.97}, "rVV10's_term_within_the_whole_eV": -0.2, "bader_charges_e": {"net_on_the_adsorbate's_atoms": -0.37, "at_its_closest_bonds_before_and_after": {"adsorbate S": [0.01, -0.36], "surface Cu": [-0.03, 0.12]}}, "dipole_of_the_free_adsorbate_debye": 0.78, "work_function_clean_and_covered_eV": [4.93, 4.83], "d_band_centre_of_the_clean_site_from_the_fermi_level_eV": {"Cu": -2.6}, "moments_muB": {"free_adsorbate": 1.0, "clean_slab": 0.0, "slab_with_the_adsorbate": 0.0, "of_which_on_the_adsorbate_by_hirshfeld": 0.0}, "vibrations": {"about": "Harmonic and unscaled. The slab is fixed but for atoms bonded to the adsorbate (unless 6.5 or more times as heavy as their partner), so some modes are partly the slab's. The zero-point change is with all of it fixed. The adsorbed list has only modes with over 12% of their kinetic energy on the adsorbate. Modes against the surface are rough, and those under 100 cm⁻¹ aren't listed.", "free_per_cm": [2689], "adsorbed_per_cm": [2459, 501, 414, 298, 225, 125, 107], "change_of_zero_point_energy_on_adsorption_eV": 0.07}, "other_relaxed_structures": [{"binding": "Its S is bonded to 3 Cu of the surface, in a hollow with no atom of the next layer beneath it.", "closest_bonds": ["adsorbate S to surface Cu, 2.28 Å", "adsorbate S to surface Cu, 2.28 Å"], "energy_from_the_same_zero_eV": -2.91}], "structure": {"about": "In Å, from the slab's nearest atom, with z along the outward normal.", "cell_ang": [[10.07, 0.0, 0.0], [-5.035, 8.721, 0.0], [0.0, 0.0, 23.0]], "adsorbate": ["S -1.60 0.92 1.90", "H -0.44 0.25 2.16"], "nearest_atoms_of_the_slab": ["Cu 0.00 0.00 0.00", "Cu -1.25 2.23 0.07", "Cu -2.55 -0.03 0.07", "Cu -3.83 2.21 -0.03", "Cu -1.28 -2.20 -0.02", "Cu 1.27 2.21 -0.02", "Cu 2.50 0.01 -0.01", "Cu 1.24 -2.17 -0.01", "Cu -1.28 0.74 -2.02", "Cu -2.54 4.39 -0.01"]}}, "as_the_other_functionals_relaxed_it": {"rev-vdW-DF2": {"lattice_longer_by_percent": 1.3, "bond_from_its_S_to_Cu_ang": 2.29}, "vdW-DF2": {"lattice_longer_by_percent": 5.4, "binding": "Its S is bonded to 2 Cu of the surface.", "bond_from_its_S_to_Cu_ang": 2.38}, "RPBE": {"lattice_longer_by_percent": 3.2, "binding": "Its S is bonded to 2 Cu of the surface.", "bond_from_its_S_to_Cu_ang": 2.32}}, "orbital_levels_from_the_vacuum_eV": {"about": "An empty level within 1.2 eV of the vacuum is left out.", "r²SCAN+rVV10": {"free_adsorbate": {"highest_filled": -6.42, "lowest_empty": -5.19}}}, "runs_below": "They are those on the slab with its adsorbate, and any that ran out of memory. The references' had like inputs, and are left out with their warnings. The first steps were stopped after six on purpose, which the DFT code can call a failure.", "run_times": ["relaxations with a learned potential, and not DFT (66 atoms): 12 s on one shared H100.", "search for poses with the learned potential PET-MAD-S 1.6.0 and D3 (66 atoms): 771 s on 16 vCPUs (AMD EPYC).", "r²SCAN+rVV10 first steps from several poses in the DFT code, 2 runs (66 atoms): 512 to 595 s each on 8 vCPUs (AMD EPYC, Intel Xeon).", "r²SCAN+rVV10 forces at displaced structures, for vibrations, in the DFT code (66 atoms): 1,763 s on 8 vCPUs (AMD EPYC).", "r²SCAN+rVV10 single point (66 atoms): 663 s on 16 vCPUs (AMD EPYC).", "r²SCAN+rVV10 single point (66 atoms): 381 s on 8 vCPUs (AMD EPYC).", "rev-vdW-DF2 relaxation (66 atoms): 65 s on 8 vCPUs (AMD EPYC).", "rev-vdW-DF2 single point (66 atoms): 118 s on 8 vCPUs (AMD EPYC).", "vdW-DF2 relaxation (66 atoms): 238 s on 8 vCPUs (AMD EPYC).", "vdW-DF2 single point (66 atoms): 74 s on 16 vCPUs (AMD EPYC).", "RPBE relaxation (66 atoms): 76 s on 8 vCPUs (AMD EPYC).", "RPBE single point (66 atoms): 75 s on 16 vCPUs (AMD EPYC)."]}